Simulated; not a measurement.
{"formula": "AcCuSn", "space_group": "P6_3/mmc", "property": "relaxed structure and formation energy", "method": {"name": "r²SCAN", "program": "dft", "known_error": "On alloys and other crystals with few anions or none in our tests, it missed measured formation enthalpies by 0.05 eV per atom and volumes by 1.5% on average."}, "notes": ["A learned potential took the relaxation's first steps, and DFT finished it. No distortion of lower symmetry was looked for, except any that an order of spins or orbitals brings, so the crystal may be unstable against one.", "The values with spin–orbit coupling rest on a further run, with no atom moved. All the others leave it out.", "The hull is built from a list of measured and predicted phases of these elements, in the same method. Most of those were relaxed by a learned potential and then loosely by DFT, which in a few left the potential's cell as it was.", "In our tests the cohesive energies of 22 transition metals missed by 0.4 eV per atom on average, and a compound carries its elements' errors in proportion.", "The states at the Fermi level are averaged over about 0.1 eV.", "The formation energy is relative to fcc Ac, fcc Cu and grey Sn.", "Our list of phases has no other structure of this formula, so none was compared.", "r²SCAN puts grey tin, the reference for Sn, about 0.1 eV per atom too far below white tin, the metal (against the real difference in Mehl et al., arXiv:2010.07168). So a metal's formation energy can be about 0.1 eV too high for each Sn atom, as our fit to measured intermetallics also finds, with a wide scatter. That changes its energy above the hull only where elemental Sn is a competing phase.", "Actinium has no stable isotope, so this crystal is radioactive."], "values": {"formation_energy_eV_per_atom": -0.63, "energy_above_hull_meV_per_atom": 0, "cohesive_energy_eV_per_atom": 4.19, "band_gap_eV": 0.0, "states_at_fermi_level_per_eV_per_atom": 0.18, "unenhanced_sommerfeld_coefficient_mJ_per_K2_per_mol_of_atoms": 0.44, "density_g_per_cm3": 8.27, "volume_Å3_per_atom": 27.39, "magnetic_order": "none", "formation_energy_with_spin_orbit_eV_per_atom": -0.632, "band_gap_with_spin_orbit_eV": 0.0, "states_at_fermi_level_with_spin_orbit_per_eV_per_atom": 0.2, "dimensions_of_bonding": 3, "is_polar": false, "nearest_neighbours_Å": {"Cu–Sn": 2.67, "Ac–Sn": 3.47}, "neighbours": {"Ac": "6 Sn at 3.47 Å and 6 Cu at 3.47 Å", "Cu": "3 Sn at 2.67 Å and 6 Ac at 3.47 Å", "Sn": "3 Cu at 2.67 Å and 6 Ac at 3.47 Å"}, "lowest_mixture_of_other_formulas": [{"formula": "Ac3Cu2Sn4", "space_group": "C2/m", "share_of_atoms": 0.495, "formation_energy_eV_per_atom": -0.689, "structure_is_from": "Alexandria"}, {"formula": "Ac4Sn3", "space_group": "I-43d", "share_of_atoms": 0.265, "formation_energy_eV_per_atom": -0.869, "structure_is_by_analogy": true}, {"formula": "AcCu13", "space_group": "Fm-3c", "share_of_atoms": 0.24, "formation_energy_eV_per_atom": -0.079, "structure_is_by_analogy": true}], "energy_above_that_mixture_meV_per_atom": -40}, "structure": {"cell": {"a": 4.625, "c": 8.869}, "sites": [["Ac", "2a", 0, 0, 0], ["Cu", "2c", "1/3", "2/3", 0.25], ["Sn", "2d", "1/3", "2/3", 0.75]], "relaxed_in": "r²SCAN", "before_relaxation": {"source": "a calculated one from the Alexandria database", "space_group": "P6_3/mmc", "cell": {"a": 4.666, "c": 8.743}, "sites": [["Ac", "2a", 0, 0, 0], ["Cu", "2c", "1/3", "2/3", 0.25], ["Sn", "2d", "1/3", "2/3", 0.75]]}}, "notes_on_the_results": {"notes": ["The relaxed crystal is itself among the listed phases, one built by analogy with a form of NdCuSn.", "No lower state came from starting with parallel spins.", "Its electrons could fill whole bands, but these overlap the next by at least 0.86 eV."]}, "run_times": {"relaxation_and_ground_state": ["The learned potential PET-MAD, first guess at the structure, which DFT may not use (6 atoms): 15 s on 4 vCPUs (Intel Xeon).", "r²SCAN single point, 5 runs (6 atoms): from 12 s (256 k-points, light settings) to 35 s (256 k-points, spin-polarised, light settings) on 4 vCPUs (Intel Xeon), summing to 2.2 min.", "r²SCAN relaxation (6 atoms, 320 k-points, 4 steps): 54 s on 4 vCPUs (Intel Xeon).", "r²SCAN single point with band energies (6 atoms, 405 k-points, bands at 128 k-points): 41 s on 4 vCPUs (Intel Xeon).", "r²SCAN single point with density of states (6 atoms, 196 k-points, 1,568-point k-mesh for the density of states): 28 s on 4 vCPUs (Intel Xeon).", "r²SCAN+SOC single point with density of states (6 atoms, 196 k-points, 1,568-point k-mesh for the density of states): 95 s on 16 vCPUs (Intel Xeon).", "Together these used 43 vCPU-minutes."]}}